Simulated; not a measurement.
{"formula": "Pb3PuO6", "space_group": "R-3", "property": "orbital make-up of the electronic states", "method": {"name": "r²SCAN+U (U = 1 eV on Pu), with Löwdin's projections of the states", "program": "dft", "known_error": "We haven't tested it with a U on an f shell, and without a U another choice of orbitals often changes a share by 10 to 60% of itself, and typically moves a centre by 0.1 eV, or by 0.3 for an early metal's d and 0.7 for a metal's p."}, "notes": ["The DFT code projects the states on free atoms' orbitals, made orthogonal by Löwdin's method, and our own script averages over energy, so counts and shares are approximate.", "A shell's centre is the mean energy of the middle 80% of its filled states, over all its element's atoms, and its marks are the means around their 10% and 90% points. Its count includes its share of the bonds, so a formally empty shell has one too.", "What a shell has below the lowest energy that is counted, as in the 2s bands of N, O and F, is left out, so its count can be short.", "Energies are from the valence-band top, and states are counted down to −12 eV, or −17 for Pb 6s. A shell may have gaps between its marks, so its centre is a mean and needn't be a level. Weight in a distant band can pull a mark far out, and the centre too.", "The U lowers the filled states of the shell that it acts on and raises the empty ones, so these figures depend on its size.", "In reality the 5f states of Pu are much changed by spin–orbit coupling and by correlation, which are left out, so their figures are only a rough guide.", "The shares of the highest filled and the lowest empty state are means over any states that are degenerate with them. Those within 0.3 eV can differ, since a flatter band nearby can outweigh that state.", "The rest of the states lies in shells that aren't named, such as most elements' outer s, or in no orbital, as between the atoms. Most metals' empty p shells aren't projected on, so their neighbours' counts and shares take in part of that weight.", "The d shell of Pu is wide enough to take in part of the neighbours' states, so its weight in the filled states can be too high.", "These states are calculated without spin–orbit coupling, which would split Pb 6p.", "The remaining notes are on the crystal's structure and ground state.", "With spin–orbit coupling a gap in r²SCAN+U is usually too narrow, so it needn't be nearer the real one than the gap without.", "r²SCAN+U can choose the wrong magnetic order, or give one to a crystal that really has none."], "caution": "The crystal's structure or ground state is in some doubt; see the notes after the results.", "structure": {"cell": {"a": 10.035, "c": 11.851}, "sites": [["Pb", "18f", 0.0125, 0.251, 0.2415], ["Pu", "3a", 0, 0, 0], ["Pu", "3b", 0, 0, 0.5], ["O", "18f", 0.0631, 0.193, 0.8904], ["O", "18f", -0.0995, 0.0901, 0.402]], "relaxed_in": "r²SCAN+U (U = 1 eV on Pu)", "starting_structure": "a calculated one from the Alexandria database"}, "values": {"filled_shells": {"Pb 6s": {"electrons_per_atom": 1.8, "centre_eV": -5.8, "lower_mark_eV": -7.7, "upper_mark_eV": -0.9}, "Pb 6p": {"electrons_per_atom": 1.0, "centre_eV": -3.09, "lower_mark_eV": -4.8, "upper_mark_eV": -1.0}, "Pu 6d": {"electrons_per_atom": 1.6, "centre_eV": -3.97, "lower_mark_eV": -7.1, "upper_mark_eV": -2.0}, "Pu 5f": {"electrons_per_atom": 4.6, "centre_eV": -2.16, "lower_mark_eV": -3.5, "upper_mark_eV": -0.8}, "O 2p": {"electrons_per_atom": 4.7, "centre_eV": -2.57, "lower_mark_eV": -4.8, "upper_mark_eV": -1.0}}, "shares_within_0.3_eV_of_the_valence_band_top_percent": {"O 2p": 54, "Pu 5f": 17, "Pb 6s": 17, "Pb 6p": 8, "Pu 6d": 1, "the rest": 3}, "shares_within_0.3_eV_of_the_conduction_band_bottom_percent": {"Pu 5f": 81, "O 2p": 13, "Pb 6p": 4, "the rest": 2}, "shares_of_the_highest_filled_state_percent": {"O 2p": 57, "Pb 6s": 20, "Pu 5f": 13, "Pb 6p": 7, "Pu 6d": 1, "the rest": 2}, "shares_of_the_lowest_empty_state_percent": {"Pu 5f": 78, "O 2p": 10, "Pb 6p": 10, "the rest": 2}, "other_spins_edge_below_the_valence_band_top_eV": 0.32, "other_spins_edge_above_the_conduction_band_bottom_eV": 0.28, "top_and_bottom_have_opposite_spins": false}, "ground_state": {"method": "r²SCAN+U", "program": "dft", "energy_above_hull_meV_per_atom": 115, "magnetic_order": "ferromagnetic", "kind_of_order_is_decided_in_this_method": false}, "notes_on_the_results": {"notes": ["The remaining notes are on the crystal's structure and ground state.", "The crystal's relaxation moved far from the starting structure.", "The ground state's moments on plutonium are the spins alone, without the orbital moments that spin–orbit coupling brings. The real moments on plutonium, and their order, may be quite different, or they may vanish.", "The magnetic order is undecided, since the lowest states are too close to rank with confidence.", "The electrons with a U may settle in several states, and this is the lowest that a search found in this cell."]}, "run_times": {"this_property": ["r²SCAN+U single point with density of states (20 atoms, 4×4×4 k-mesh, 8×8×8 k-mesh for the density of states, spin-polarised): 79 s on 16 vCPUs (Intel Xeon)."]}}